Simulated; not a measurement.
{"formula": "NaBF4", "space_group": "Cmcm", "property": "relaxed structure and ground state", "method": {"name": "LAK", "program": "VASP 6.6.1", "in_general": "The crystal is relaxed with density functional theory in VASP, a plane-wave PAW code, using LAK, a meta-GGA functional, with spin. DFT starts from a learned potential's guess (PET-MAD or PET-OMat) where that lies near the starting structure, and from the starting structure too where the guess goes far. A few collinear magnetic orders are tried wherever a moment survives, and the relaxation keeps the starting symmetry unless such an order lowers it. All this is at 0 K, for perfectly ordered crystals, without zero-point energy, spin–orbit coupling, a Hubbard U or long-range dispersion forces. VASP gives the energies, forces and stresses, and our own optimiser moves the atoms and the cell, with the stress corrected for the finite cutoff."}, "structure": {"cell": {"a": 6.663, "b": 5.972, "c": 6.677}, "sites": [["Na", "4c", 0, 0.1455, 0.25], ["B", "4c", 0, 0.6474, 0.25], ["F", "8f", 0, 0.2144, 0.5798], ["F", "8g", 0.171, 0.5102, 0.25]], "relaxed_in": "LAK", "starting_structure": "a measured one from the Crystallography Open Database", "before_relaxation": {"space_group": "Cmcm", "cell": {"a": 6.837, "b": 6.262, "c": 6.792}, "sites": [["Na", "4c", 0, 0.1552, 0.25], ["B", "4c", 0, 0.6608, 0.25], ["F", "8f", 0, 0.208, 0.5846], ["F", "8g", 0.1644, 0.5312, 0.25]]}}, "values": {"volume_Å3_per_atom": 11.07, "density_g_per_cm3": 2.74, "formation_energy_eV_per_atom": -3.201, "band_gap_eV": 9.01, "least_direct_gap_eV": 9.32, "magnetic_order": "none"}, "measured": ["Measured at an unlisted temperature: a = 6.837 Å, b = 6.262 Å and c = 6.792 Å (Brunton, Acta Crystallographica B, 1968; COD 9007507). The relaxed volume is 8.6% smaller. In the measured cell, the relaxed fractional coordinates put every atom within 0.14 Å of its measured place."], "notes_on_the_results": {"notes": ["Relaxed NaBF₄: space group Cmcm, 12 atoms in the primitive cell, 11.07 Å³ per atom, 2.74 g/cm³", "Neighbours: Na has 8 F at 2.24 to 2.46 Å. B has 4 F at 1.40 Å. F1 has 1 B at 1.40 Å and 2 Na at 2.24 and 2.43 Å. F2 has 1 B at 1.40 Å and 2 Na at 2.34 and 2.46 Å. The shortest Na–Na distance is 3.76 Å.", "Formation energy: −3.201 eV per atom, from bcc Na (space group Im-3m), α-rhombohedral B (space group R-3m) and F₂ molecules.", "Magnetism: no moments survive from a start with parallel spins.", "Band gap (LAK): 9.01 eV, indirect, from the zone-boundary point k = (1, 0, 0) to Γ. The least direct gap is 9.32 eV, at Γ. Here k is in the reciprocal axes of the conventional cell."]}, "run_times": {"this_calculation": ["VASP, LAK single point, 2 runs (12 atoms): 2.0 min (32 k-points, spin-polarised, light settings) and 2.5 min (150 k-points) on 4 vCPUs (Intel Xeon).", "The learned potential PET-OMat, finite-difference Hessian to precondition DFT's relaxation (12 atoms): 9 s on 4 vCPUs (AMD EPYC).", "VASP, LAK relaxation (12 atoms, 32 k-points, 6 steps): 5.5 min on 4 vCPUs (Intel Xeon).", "VASP, LAK single point with band energies (12 atoms, 72 k-points, bands at 117 k-points): 6.0 min on 4 vCPUs (Intel Xeon).", "Together these used 65 vCPU-minutes."]}}